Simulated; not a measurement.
{"formula": "HfNb2Te4Se2", "space_group": "P3m1", "property": "band gap", "method": {"name": "HSE06, without phonons or spin–orbit coupling", "program": "dft", "known_error": "In our tests HSE06 left no gap in two magnets that are measured to have one of about 1 eV or more."}, "notes": ["The calculation keeps the crystal's symmetry, so it could miss a gap that needs orbitals or charges to order, or atoms to pair.", "Spin–orbit coupling, which is left out, can open a gap in a partly filled 4d or 5d shell.", "An atomic sphere holds only a third to three quarters of a 4d or 5d ion's spin.", "The remaining notes are on the crystal's structure and ground state.", "r²SCAN+rVV10 can give a metal moments that are too large, or that the real one lacks, and can choose the wrong order."], "caution": "The crystal's structure or ground state is in some doubt; see the notes after the results.", "values": {"band_gap_eV": 0.0, "sizes_of_the_largest_moments_within_atomic_spheres_μB": {"Nb": 0.69}}, "structure": {"cell": {"a": 3.682, "c": 21.294}, "sites": [["Hf", "1a", 0, 0, 0], ["Nb", "1a", 0, 0, 0.3485], ["Nb", "1b", "1/3", "2/3", 0.6799], ["Te", "1a", 0, 0, 0.5939], ["Te", "1a", 0, 0, 0.7661], ["Te", "1b", "1/3", "2/3", 0.2622], ["Te", "1b", "1/3", "2/3", 0.4345], ["Se", "1b", "1/3", "2/3", 0.0778], ["Se", "1b", "1/3", "2/3", 0.9219]], "relaxed_in": "r²SCAN+rVV10", "starting_structure": "a calculated one from the Alexandria database"}, "ground_state": {"method": "r²SCAN+rVV10", "program": "dft", "energy_above_hull_meV_per_atom": 79, "band_gap_eV": 0.0, "band_gap_with_spin_orbit_eV": 0.0, "magnetic_order": "ferromagnetic", "kind_of_order_is_decided_in_this_method": false}, "notes_on_the_results": {"notes": ["The valence and conduction bands overlap, by at least 0.25 eV.", "It isn't counted as a half-metal in HSE06: the minority spin has a gap of 0.36 eV, but the Fermi level lies at or beyond its upper edge.", "The remaining notes are on the crystal's structure and ground state.", "The magnetic order is undecided, since the lowest states are too close to rank with confidence."]}, "run_times": {"this_property": ["HSE06 single point with band energies (9 atoms, 144 k-points, bands at 6 k-points, spin-polarised): 3.8 min on 16 vCPUs (AMD EPYC).", "HSE06 single point with band energies (9 atoms, 144 k-points, bands at 6 k-points, spin-polarised): 3.8 min on 32 vCPUs (Intel Xeon).", "PBEsol+U single point, 4 runs (9 atoms, 16 k-points, spin-polarised): 9 to 26 s each on 4 vCPUs, summing to 63 s.", "PBEsol+U search for the lowest filling of the orbitals (9 atoms, 16 k-points, spin-polarised, light settings): 66 s on 4 vCPUs (Intel Xeon).", "Together these used 3.1 vCPU-hours."]}}